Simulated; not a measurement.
{"formula": "Cu2CdGeTeSe3", "space_group": "Cm", "property": "point defect", "of": {"defect": "In on Cd's site"}, "method": {"name": "HSE06 supercell at one k-point, with the atoms held where r²SCAN+rVV10 left them after a search in PBEsol, and corrected for its size", "program": "VASP 6.6.1, with our DFT code for the band gap and the permittivities, and pydefect 0.10.1 for the correction"}, "notes": ["A shallow level's depth isn't the hybrid's own, since the model takes its mass and permittivity from the study in r²SCAN.", "The remaining notes are on the crystal's structure and ground state.", "The ground state's two gaps alone don't show whether spin–orbit coupling has inverted the bands.", "r²SCAN+rVV10 puts Cu's and Ag's filled d levels too high, so such a compound's gap is typically 0.6 to 1.1 eV too narrow, and can close."], "caution": "Some of these results are doubtful; see the notes after them.", "values": {"host_band_gap_eV": 0.8, "stable_charges": [1, 0], "further_charges_may_be_stable": true, "transition_levels": [{"charges": "+1/0", "above_valence_band_eV": 0.8, "below_conduction_band_eV": 0.0, "kind": "shallow donor"}]}, "structure": {"cell": {"a": 8.29, "b": 8.259, "c": 6.937, "beta": 125.91}, "sites": [["Cu", "4b", 0, 0.2365, 0], ["Cd", "2a", 0.4921, 0, 0.4749], ["Ge", "2a", 0.978, 0, 0.4824], ["Te", "2a", 0.3632, 0, 0.7678], ["Se", "2a", 0.8868, 0, 0.7536], ["Se", "4b", 0.3545, 0.2704, 0.2157]], "relaxed_in": "r²SCAN+rVV10", "starting_structure": "a calculated one from the Open Quantum Materials Database"}, "ground_state": {"method": "r²SCAN+rVV10", "program": "our DFT code", "energy_above_hull_meV_per_atom": 17, "magnetic_order": "none"}, "notes_on_the_results": {"notes": ["Charges from +1 to −1 were calculated, in a supercell of 48 atoms whose images lie 10.8 Å apart. There, at one mean-value k-point, away from Γ, VASP relaxed ten defect structures with PBEsol, and then, with r²SCAN+rVV10, the best at each charge that the defect held. A relaxation stops, often at its first step in the second functional, once it is predicted to gain under 4 meV more in the first or 8 meV in the second, and that gain is counted. One that runs out of steps may have up to 50 meV left. The size correction (after Kumagai and Oba) uses a static permittivity of 12.7 to 13.5 by axis, from our DFT code's perturbation theory with r²SCAN. That functional gives this crystal a direct gap of only 0.16 eV, so the permittivity is a rough one, from a coarse k-mesh that avoids the points of high symmetry.", "VASP then ran HSE06 on two of the defect's structures and on the perfect cell, with the atoms held. Those are the states that were stable in r²SCAN or might become so, and the hybrid hasn't tested any other charge. The valence-band top is the perfect cell's highest level, moved by r²SCAN's step from its k-point to the true top, and the gap of 0.8 eV is HSE06's by our DFT code. These values leave out spin–orbit coupling, which narrows the ground state's gap by 0.07 eV.", "As the Fermi level rises through the gap, the defect's charge goes from +1 to 0. (+1/0) is shallow: no deeper state of its electron was found, and a hydrogen-like model with a calculated band mass of 0.084 free-electron masses binds it by under 0.01 eV. No negative state was found to be stable in the gap.", "Counting from the valence-band top, the study from r²SCAN+rVV10's energies, in the same gap, has (+1/0) shallow, under 0.01 eV from the conduction-band bottom by a hydrogen-like model.", "At a charge of +1, it has 3 Se at 2.63 Å and 1 Te at 2.78 Å, where Cd had 3 Se at 2.66 Å and 1 Te at 2.80 Å.", "At a charge of −1 the extra electrons spread widely from each of the search's usual starting structures that settled in PBEsol, whose conduction band lies too low. So four distorted starting structures were relaxed again at a k-point where that band lies 0.23 eV higher. The lowest structure that kept those electrons localised wasn't the best at that charge back at the usual k-point. A DX centre isn't ruled out.", "With so narrow a gap in r²SCAN the bands are far from parabolic, so the band mass is rough, and so is a shallow level's depth. Only the nearest neighbours are listed, so longer bonds may be left out."], "on_the_method": {"known_error": "Twenty donors' levels were 0.13 eV from measured ones on average, but the eight deeper than 0.1 eV were 0.3 off and the worst 1.2."}}, "run_times": {"this_property": ["Our DFT code, r²SCAN single point, 2 runs (8 atoms): 12 s (60 k-points) and 26 s (200 k-points) on 4 vCPUs (AMD EPYC).", "Our DFT code, r²SCAN single point with band energies (8 atoms, 128 k-points, bands at 172 k-points): 19 s on 16 vCPUs (AMD EPYC).", "Our DFT code, r²SCAN single point with band energies (8 atoms, 128 k-points, bands at 15 k-points): 20 s on 4 vCPUs (AMD EPYC).", "Our DFT code, HSE06 single point with band energies, 2 runs (8 atoms, 75 k-points): 2.6 min (bands at 5 k-points) and 2.8 min (bands at 3 k-points) on 16 vCPUs (AMD EPYC).", "Our DFT code, HSE06 single point (8 atoms, 75 k-points): 73 s on 16 vCPUs (AMD EPYC).", "Our DFT code, r²SCAN single point with band energies (8 atoms, 100 k-points, bands at 4 k-points): 16 s on 4 vCPUs (AMD EPYC).", "Our DFT code, r²SCAN DFPT permittivity and Born charges with their ground state (8 atoms, 45 k-points): 3.2 min on 16 vCPUs (AMD EPYC).", "Our DFT code, r²SCAN DFPT Γ-point phonons with their ground state (8 atoms, 45 k-points): 16 min on 16 vCPUs (AMD EPYC).", "pydefect, finite-size charge corrections, 12 runs: 2 to 3 s each on 4 vCPUs (AMD EPYC), summing to 25 s.", "Its runs, timed or not, include those on the perfect crystal, and the semilocal search for the defect's structures."]}}